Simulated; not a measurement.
{"material": "amorphous SiO₂/largely crystalline HfO₂ with an oxide layer of In, at 10.9×10¹⁴ cations/cm²", "family": "thinner and thicker dipole layers between amorphous silica and largely crystalline hafnia", "design": {"dopant": "In", "codopant": null, "share": 50, "cations": 12}, "added_cations_1e14_per_cm2": {"In": 10.88}, "method": "Learned potentials made this structure. NEP89 quenched the two films, and PET-MAD relaxed them, and then, with every mass set to 25 u, melted the middle of the stack at 5000 K, held it at 3200 K for 4.5 ps, cooled it to 1400 K in 9 ps and then to 100 K, and relaxed it. r²SCAN at 500 eV (PAW, Γ point, dipole correction) then relaxed it for up to 12 steps, towards 0.12 eV/Å. Atoms tagged 0 stayed where the potentials put them, and those tagged 2 moved as one body. The undoped stacks' and crystalline oxides' values were calculated beforehand in the DFT code, with the same PAW files. A threshold shift is the vacuum step of a blank, which is the same stack with a layer of HfO₂, less this stack's. The blank's layer has as many cations as this one. What HSE06 adds to the blank is taken from a blank with eight. No cell was tested for whether bonds still join the silica to the hafnia.", "check_against_measurements": "At this dose the method failed its check. With La, Al and Y, mean shifts from the blank were 0.37 V off, where predicting no shift gives 0.29, though the three came out in the measured order. From the stack with no layer, which wasn't the check's zero, they were 0.20 V off. The measured values were interpolated or scaled from other doses, and the other elements and quantities are unchecked at this one. No measured shift was compared for In.", "limits": "There is no silicon channel, gate metal or fixed charge, and the layer was put at the interface by hand. The potentials have no explicit long-range electrostatics. PET-MAD's energies favour large dipoles more than r²SCAN's do, so it probably exaggerates differences between layers. The slab's free faces can set its gap. The melt's height is fixed by an assumed volume for each oxide, which the added thickness mostly repeats.", "note": "This is one small glass. Its step scatters from glass to glass by 0.6 to 1.2 V, depending on the layer, so only the mean of many is a prediction. A state's shares are as the DFT code divides it among the atoms, and another division would give other shares.", "zero_of_the_shifts": "The blank only adds HfO₂ to HfO₂, which should shift nothing, yet its vacuum step lies 0.41 ± 0.05 V from that of the stack with no layer, for an unknown cause. So the zero of these shifts is unsure by about that much, and those from the blank were mostly more negative than the measured ones. This layer's mean shift is negative from the blank and positive from the stack with no layer, so the calculation doesn't show which way it moves a threshold.", "threshold_shift_of_all_cells_V": {"mean": -0.212, "standard_error": 0.07, "cells": 126, "mean_from_the_stack_with_no_layer": 0.197}, "r2SCAN": {"vacuum_step_hafnia_less_silica_eV": -0.831, "slab_gap_eV": 2.474, "highest_filled_state_shares": {"O": 0.95, "Si": 0.0, "Hf": 0.01, "In": 0.04}, "lowest_empty_state_shares": {"O": 0.57, "Si": 0.03, "Hf": 0.02, "In": 0.38}, "threshold_shift_V": -0.925, "largest_force_left_eV_per_angstrom": 0.096, "dopants": {"In": {"effective_coordination_number": 4.59, "oxygen_bond_angstrom": 2.123, "share_of_its_oxygens_on_Si": 0.32, "share_of_its_oxygens_on_Hf": 0.53}}, "Si_O_Si_bridges": 43, "oxygens_on_one_Si": 10, "O_O_bonds": 0}, "structure_from_the_learned_potentials": {"cell_angstrom": [10.5, 10.5, 30.0], "elements": "O Si O Si O O O O O O Si O Si O O O O Si O Si O O O Si O O Si O O O O Si Si Si O O Si O Si O O O O O O O Si Si Si O Si O Si Si O Si O O O O Si O Si Si O O O O O O Si O O Hf O O Hf Hf Hf Hf O Hf O O Hf O Hf Hf Hf Hf O Hf O O O Hf O O Hf Hf O O O O O O O O O O O Hf Hf O O O O O Hf O Hf Hf O Hf Hf O O O Hf O O O O O O O Hf O O O O O O O O In In In In O O O O O O O In In In O O O O O In O In In O O O In In O", "tags": "011100111010010010100100011001100000111000110001110100000111101111111011211212222112122221111221122112222122121211212221211211122221121111121211111111111111111111111111111111", "positions_angstrom": [[3.092, 1.121, 7.579], [1.217, 9.188, 10.504], [5.297, 5.744, 9.829], [6.632, 10.212, 10.672], [2.183, 6.984, 5.787], [3.866, 6.94, 7.828], [2.049, 2.085, 9.691], [0.136, 8.101, 10.017], [3.826, 2.142, 11.849], [9.058, 6.115, 8.497], [4.158, 9.116, 11.676], [5.565, 9.463, 7.42], [1.804, 0.98, 8.544], [10.415, 5.666, 10.521], [3.583, 2.873, 5.765], [0.832, 9.074, 6.426], [9.608, 1.809, 10.307], [8.568, 6.41, 6.986], [1.779, 10.049, 9.286], [7.041, 9.083, 7.982], [3.903, 4.361, 8.062], [9.484, 7.392, 12.537], [1.005, 6.893, 8.099], [4.42, 4.039, 6.547], [9.868, 6.897, 6.097], [5.063, 7.74, 11.548], [5.247, 0.98, 16.184], [9.535, 0.22, 5.418], [8.294, 2.97, 8.047], [7.792, 3.675, 10.561], [4.983, 10.145, 10.691], [8.001, 0.454, 5.951], [0.483, 0.132, 6.153], [3.167, 1.306, 5.974], [6.786, 10.088, 5.213], [8.024, 4.979, 6.364], [2.506, 5.473, 11.572], [6.69, 5.613, 12.012], [7.72, 4.346, 12.038], [7.524, 7.674, 7.228], [7.779, 2.079, 5.772], [0.487, 0.898, 7.599], [7.114, 9.059, 9.586], [9.199, 4.798, 12.575], [7.997, 10.326, 7.48], [5.934, 3.531, 6.754], [3.774, 6.914, 6.184], [8.183, 2.381, 9.649], [2.369, 2.441, 11.249], [2.587, 8.773, 11.289], [7.532, 3.424, 6.696], [4.036, 5.475, 12.214], [3.947, 5.738, 8.935], [5.308, 9.598, 5.823], [4.627, 8.132, 5.472], [0.841, 7.464, 6.575], [4.285, 0.281, 5.406], [9.328, 0.981, 12.943], [7.212, 9.857, 12.162], [0.174, 10.047, 11.458], [10.272, 1.142, 11.647], [4.343, 5.45, 5.72], [10.397, 6.675, 9.268], [5.312, 6.172, 11.4], [7.115, 1.171, 10.005], [1.338, 6.119, 12.544], [2.025, 3.982, 11.41], [2.753, 6.014, 10.038], [5.002, 9.864, 15.975], [1.712, 0.873, 5.341], [10.202, 6.048, 12.11], [3.929, 1.757, 16.611], [3.688, 3.166, 22.78], [6.422, 8.472, 19.495], [9.706, 9.03, 17.491], [8.888, 8.412, 24.735], [1.294, 8.291, 19.323], [10.185, 3.161, 24.363], [2.274, 8.414, 23.262], [4.937, 3.162, 24.365], [6.409, 10.162, 22.973], [6.394, 1.394, 19.451], [2.399, 6.602, 19.224], [8.937, 6.66, 22.777], [9.067, 10.206, 20.739], [8.888, 1.414, 24.735], [10.185, 6.661, 24.363], [10.186, 10.16, 24.364], [7.522, 1.411, 23.259], [1.251, 4.927, 19.414], [7.756, 10.214, 19.197], [3.935, 3.192, 20.633], [0.746, 1.342, 17.157], [8.937, 10.16, 22.778], [3.639, 8.414, 24.738], [6.501, 4.704, 18.815], [1.914, 8.447, 17.26], [3.639, 4.918, 24.739], [2.273, 4.914, 23.263], [3.92, 6.722, 20.62], [4.79, 7.405, 18.783], [0.829, 4.912, 24.785], [3.639, 1.415, 24.738], [8.888, 4.913, 24.736], [1.16, 6.663, 22.974], [2.478, 8.376, 21.08], [8.939, 3.162, 22.777], [6.082, 8.411, 24.783], [10.201, 1.329, 20.378], [6.41, 3.161, 22.974], [7.848, 4.852, 21.104], [4.936, 10.161, 24.364], [9.868, 4.1, 16.823], [7.782, 8.414, 21.138], [6.081, 1.411, 24.786], [9.133, 2.808, 15.611], [1.159, 3.162, 22.976], [1.16, 10.164, 22.975], [7.523, 4.911, 23.26], [7.756, 1.422, 21.149], [2.272, 1.413, 23.264], [9.032, 6.561, 20.665], [7.486, 6.624, 19.324], [7.522, 8.412, 23.26], [3.797, 10.191, 20.665], [2.576, 4.873, 21.11], [5.159, 10.158, 19.094], [3.688, 10.163, 22.78], [4.936, 6.661, 24.363], [6.409, 6.661, 22.973], [3.688, 6.664, 22.779], [10.244, 8.578, 20.562], [7.689, 3.033, 19.161], [0.83, 8.412, 24.787], [5.04, 1.408, 20.954], [2.549, 1.503, 21.063], [9.106, 3.193, 20.59], [5.086, 5.07, 20.386], [10.351, 4.897, 20.9], [0.83, 1.411, 24.787], [5.273, 4.974, 17.219], [6.081, 4.91, 24.785], [5.04, 8.43, 21.044], [2.268, 10.101, 19.243], [8.152, 4.977, 17.43], [6.077, 9.189, 14.029], [3.508, 3.747, 16.971], [7.972, 1.788, 14.32], [1.418, 6.846, 15.832], [6.55, 1.141, 17.198], [5.833, 1.469, 14.69], [10.33, 6.577, 18.948], [3.471, 7.004, 15.656], [4.165, 4.139, 14.846], [4.262, 9.596, 13.192], [2.588, 3.301, 19.033], [8.724, 7.043, 17.338], [5.202, 5.883, 15.262], [9.416, 9.249, 13.349], [7.979, 10.105, 14.844], [6.969, 8.264, 17.41], [10.039, 6.04, 15.969], [0.47, 8.811, 14.752], [10.316, 3.516, 18.774], [1.358, 1.529, 19.11], [7.003, 3.272, 13.072], [4.852, 2.867, 13.416], [7.925, 10.033, 16.981], [1.176, 1.762, 12.111], [6.473, 7.274, 14.63], [1.573, 4.761, 17.036], [0.747, 10.024, 16.354], [4.095, 8.377, 17.108], [5.202, 2.992, 18.985]]}, "structure_after_r2SCAN": {"cell_angstrom": [10.5, 10.5, 30.0], "elements": "O Si O Si O O O O O O Si O Si O O O O Si O Si O O O Si O O Si O O O O Si Si Si O O Si O Si O O O O O O O Si Si Si O Si O Si Si O Si O O O O Si O Si Si O O O O O O Si O O Hf O O Hf Hf Hf Hf O Hf O O Hf O Hf Hf Hf Hf O Hf O O O Hf O O Hf Hf O O O O O O O O O O O Hf Hf O O O O O Hf O Hf Hf O Hf Hf O O O Hf O O O O O O O Hf O O O O O O O O In In In In O O O O O O O In In In O O O O O In O In In O O O In In O", "tags": "011100111010010010100100011001100000111000110001110100000111101111111011211212222112122221111221122112222122121211212221211211122221121111121211111111111111111111111111111111", "positions_angstrom": [[3.092, 1.121, 7.579], [1.18, 9.196, 10.479], [5.299, 5.766, 9.808], [6.609, 10.236, 10.612], [2.183, 6.984, 5.787], [3.866, 6.94, 7.828], [1.959, 2.176, 9.609], [0.106, 8.111, 9.976], [3.837, 2.133, 11.612], [9.058, 6.115, 8.497], [4.116, 9.159, 11.59], [5.565, 9.463, 7.42], [1.804, 0.98, 8.544], [10.474, 5.644, 10.485], [3.583, 2.873, 5.765], [0.832, 9.074, 6.426], [9.622, 1.868, 10.234], [8.568, 6.41, 6.986], [1.804, 10.073, 9.301], [7.041, 9.083, 7.982], [3.903, 4.361, 8.062], [9.403, 7.384, 12.376], [1.005, 6.893, 8.099], [4.42, 4.039, 6.547], [9.868, 6.897, 6.097], [5.047, 7.807, 11.464], [5.072, 1.054, 15.943], [9.535, 0.22, 5.418], [8.294, 2.97, 8.047], [7.766, 3.715, 10.496], [4.965, 10.172, 10.603], [8.001, 0.454, 5.951], [0.483, 0.132, 6.153], [3.167, 1.306, 5.974], [6.786, 10.088, 5.213], [8.024, 4.979, 6.364], [2.492, 5.502, 11.585], [6.709, 5.703, 11.94], [7.677, 4.395, 11.964], [7.524, 7.674, 7.228], [7.779, 2.079, 5.772], [0.487, 0.898, 7.599], [7.119, 9.059, 9.577], [9.171, 4.786, 12.509], [7.997, 10.326, 7.48], [5.934, 3.531, 6.754], [3.774, 6.914, 6.184], [8.18, 2.406, 9.625], [2.34, 2.471, 11.161], [2.546, 8.753, 11.248], [7.532, 3.424, 6.696], [4.037, 5.571, 12.193], [3.947, 5.738, 8.935], [5.308, 9.598, 5.823], [4.627, 8.132, 5.472], [0.841, 7.464, 6.575], [4.285, 0.281, 5.406], [9.263, 1.071, 12.814], [7.19, 9.864, 12.095], [0.099, 10.075, 11.364], [10.258, 1.183, 11.571], [4.343, 5.45, 5.72], [10.396, 6.671, 9.253], [5.316, 6.246, 11.36], [7.122, 1.189, 9.984], [1.292, 6.143, 12.554], [2.034, 3.995, 11.508], [2.74, 5.978, 10.03], [4.814, 9.944, 15.773], [1.712, 0.873, 5.341], [10.161, 6.042, 12.055], [3.755, 1.859, 16.302], [3.411, 3.358, 22.376], [6.183, 8.663, 19.114], [9.702, 9.266, 17.315], [8.611, 8.604, 24.33], [0.982, 8.491, 18.855], [9.908, 3.353, 23.958], [1.997, 8.605, 22.858], [4.66, 3.353, 23.96], [6.132, 10.353, 22.568], [6.147, 1.585, 19.12], [2.138, 6.822, 18.805], [8.66, 6.852, 22.372], [8.86, 10.374, 20.374], [8.611, 1.606, 24.33], [9.908, 6.852, 23.958], [9.909, 10.352, 23.959], [7.245, 1.603, 22.855], [1.009, 5.133, 19.016], [7.534, 10.414, 18.868], [3.688, 3.39, 20.252], [0.6, 1.54, 16.721], [8.66, 10.352, 22.373], [3.362, 8.606, 24.334], [6.282, 4.889, 18.477], [1.716, 8.568, 16.811], [3.362, 5.11, 24.334], [1.996, 5.106, 22.859], [3.646, 6.924, 20.223], [4.593, 7.552, 18.388], [0.552, 5.104, 24.38], [3.362, 1.606, 24.333], [8.612, 5.105, 24.331], [0.883, 6.855, 22.569], [2.202, 8.58, 20.66], [8.662, 3.354, 22.372], [5.805, 8.602, 24.378], [9.955, 1.505, 19.979], [6.133, 3.353, 22.57], [7.573, 5.021, 20.684], [4.659, 10.352, 23.959], [9.655, 4.292, 16.472], [7.518, 8.613, 20.744], [5.804, 1.603, 24.381], [8.928, 2.924, 15.362], [0.882, 3.354, 22.571], [0.883, 10.355, 22.57], [7.246, 5.103, 22.855], [7.512, 1.614, 20.767], [1.995, 1.605, 22.859], [8.776, 6.75, 20.268], [7.221, 6.807, 18.96], [7.245, 8.604, 22.855], [3.522, 10.372, 20.26], [2.297, 5.07, 20.702], [4.93, 10.35, 18.746], [3.411, 10.355, 22.375], [4.659, 6.853, 23.958], [6.132, 6.853, 22.568], [3.411, 6.856, 22.374], [9.986, 8.718, 20.194], [7.463, 3.208, 18.774], [0.554, 8.604, 24.382], [4.762, 1.596, 20.596], [2.271, 1.688, 20.645], [8.862, 3.373, 20.204], [4.809, 5.26, 20.02], [10.086, 5.094, 20.495], [0.554, 1.603, 24.382], [5.003, 5.116, 16.903], [5.804, 5.102, 24.38], [4.776, 8.608, 20.648], [2.007, 10.278, 18.799], [7.927, 5.166, 17.072], [5.959, 9.258, 13.998], [3.257, 3.85, 16.634], [7.824, 1.816, 14.124], [1.195, 7.001, 15.33], [6.386, 1.296, 16.904], [5.692, 1.447, 14.429], [10.065, 6.739, 18.525], [3.265, 7.083, 15.206], [3.966, 4.178, 14.564], [4.184, 9.683, 13.084], [2.361, 3.5, 18.637], [8.521, 7.214, 16.928], [4.999, 5.934, 14.948], [9.186, 9.287, 13.084], [7.878, 10.183, 14.676], [6.904, 8.509, 17.06], [9.804, 6.228, 15.548], [0.287, 8.933, 14.422], [10.101, 3.674, 18.397], [1.11, 1.723, 18.703], [6.886, 3.338, 12.942], [4.747, 2.881, 13.232], [7.922, 10.284, 16.786], [1.193, 1.731, 12.033], [6.339, 7.302, 14.407], [1.316, 4.925, 16.65], [0.64, 10.213, 15.964], [3.809, 8.411, 16.724], [4.975, 3.177, 18.64]]}, "run_times": ["melt and quench of 2 cells with the learned potential PET-MAD, 64 runs (174 atoms): 3,226 to 5,689 s each on 4 vCPUs (AMD EPYC, Intel Xeon).", "r²SCAN relaxation, 127 runs (174 atoms): 132 to 1,174 s each on 16 vCPUs (AMD EPYC, Intel Xeon).", "HSE06 single point, 4 runs (174 atoms): 539 to 1,012 s each on 16 vCPUs (AMD EPYC, Intel Xeon)."]}